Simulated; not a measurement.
{"formula": "PtSbS4", "space_group": "C2/m", "property": "optical response and colour of a metal", "method": {"name": "r²SCAN+rVV10", "program": "dft", "known_error": "In our tests on 21 metals, its reflectance near 633 nm missed the measured one by 4 percentage points in the median, but by 19 to 28 in copper, TiN and AuAl₂, and in an earlier test by 38 in VN."}, "notes": ["The spectrum is that of independent particles, without local fields or spin–orbit coupling. The free electrons' damping isn't calculated, but taken as 0.1 eV. The transitions between bands are smeared by 0.1 eV, and their lifetimes, which would smooth peaks and dips, are left out.", "A reflectance is a flat surface's at normal incidence, and the colour is that of its mirror reflection in daylight. They and ε are means over polarisations. The film is free-standing and has that mean ε, and the sunlight is AM1.5G. The sphere is far smaller than the wavelength, and a value for a range is a mean over photon energy.", "Local fields would change ε most for light polarised perpendicular to its layers.", "The lowest plasmon is taken as the first energy at which ε₁ rises through zero with an ε₂ under 2, or under 5 if that zero is sharp. The strongest peak of energy loss can lie far higher. Over 8 eV ε₁ often grazes zero, so the plasmon can be many eV wide, and another zero could have counted. Its energy hasn't been tested against measurement."], "structure": {"cell": {"a": 11.545, "b": 3.603, "c": 6.229, "beta": 100.82}, "sites": [["Pt", "2a", 0, 0, 0], ["Sb", "2d", 0, 0.5, 0.5], ["S", "4i", 0.1284, 0, 0.3496], ["S", "4i", 0.3814, 0, 0.0982]], "relaxed_in": "r²SCAN+rVV10", "starting_structure": "a calculated one from the Alexandria database"}, "values": {"unscreened_plasma_energy_of_free_electrons_eV": 2.02, "least_unscreened_plasma_energy_over_polarisations_eV": 1.37, "polarisation_of_plasmon_and_onset": "in the direction in which the crystal conducts best", "lowest_plasmon_eV": 20.44, "interband_onset_eV": null, "reflectance_percent": {"450 nm": 42, "550 nm": 38, "633 nm": 34, "650 nm": 34}, "permittivity_at_633_nm": {"ε1": 13, "ε2": 4.9}, "interband_ε2": {"0.5 eV": 4.9, "0.75 eV": 7.2, "1 eV": 5.0, "1.25 eV": 3.0, "1.5 eV": 2.1, "2 eV": 4.7, "3 eV": 17, "5 eV": 9.7}, "colour_CIELAB": {"L*": 67, "a*": -2, "b*": -6, "C*": 7}, "sunlight_absorbed_by_an_opaque_piece_percent": 66, "daylight_through_a_10_nm_film_percent": 44, "width_of_hyperbolic_range_eV": 0.0, "absorption_of_a_small_sphere_in_water_um2_per_um3": {"400 to 700 nm": 5.7, "700 to 1350 nm": 2.7}, "mean_interband_ε2_from_800_to_2500_nm": 4.7}, "ground_state": {"method": "r²SCAN+rVV10", "program": "dft", "energy_above_hull_meV_per_atom": 77, "magnetic_order": "none"}, "notes_on_the_results": {"notes": ["The free electrons' plasma energy is 2.02 eV (2.3 along b, 2.3 at 7° from c and 1.4 nearly perpendicular to the bc plane). The plasmon is given for light polarised in the direction in which the crystal conducts best. That polarisation's ε₁ first rises through zero at 0.46 eV, but with an ε₂ of 12 that is too damped to count as a plasmon. The lowest zero that is sharp, or has little loss, is the plasmon at 20.44 eV.", "Up to 8 eV, the mean ε₂ of the transitions between bands has local peaks of 7.2 at 0.8 eV, 17 at 3.1 eV and 12 at 4.4 eV. For light polarised in the direction in which the crystal conducts best, the ε₂ of the transitions between bands is already over 1 at 0.3 eV, the lowest energy that is looked at, so no onset is given. A clear window, in which it stays under 1 just above the plasmon, is looked for only where the plasmon lies under 5 eV.", "At 633 nm, depending on the polarisation, the reflectance runs from 31 to 36%, a contrast of 5 points.", "Between 0.5 and 5 eV, a small sphere of it in water absorbs with its most prominent peak at 3.92 eV, where its cross-section for each volume is 29 μm² per μm³ and ε is 2.8 + 6.7i for the polarisation that absorbs most. By 5 eV that cross-section has risen further, to 44. The sphere's plasmon needs ε₁ near −3.5 and a small ε₂.", "From 4.30 eV to 7.31 eV, ε₁ is negative for one polarisation and positive for another, and that is the widest of several such stretches. But to count as hyperbolic it has to be larger in size than ε₂ in both, and no such range is 0.05 eV wide. Within that stretch it comes nearest at 5.21 eV, where ε is −4.6 + 11i at 3° from c and 4.5 + 11i nearly perpendicular to the bc plane."]}, "run_times": {"this_property": ["r²SCAN+rVV10 single point with independent-particle optics (6 atoms, 432 k-points, 71 bands, k·p interpolation between the k-points): 50 s on 4 vCPUs (AMD EPYC)."]}}